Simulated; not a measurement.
{"formula": "CrMoS4", "space_group": "P-6m2", "property": "altermagnetism and spin splitting", "method": {"name": "r²SCAN+rVV10", "program": "dft", "known_error": "Its classing of a given order agreed with a second analysis for all 137 antiferromagnets in our tests, so it is as sure as the calculated order and structure."}, "notes": ["The remaining notes are on the crystal's structure and ground state.", "r²SCAN+rVV10 can give a metal moments that are too large, or that the real one lacks, and can choose the wrong order."], "caution": "The crystal's structure or ground state is in some doubt; see the notes after the results.", "values": {"is_altermagnet": false, "largest_spin_moment_within_a_sphere_μB": 1.65}, "structure": {"cell": {"a": 3.154, "c": 12.312}, "sites": [["Cr", "1a", 0, 0, 0], ["Mo", "1b", 0, 0, 0.5], ["S", "2h", "1/3", "2/3", 0.1173], ["S", "2i", "2/3", "1/3", 0.3732]], "relaxed_in": "r²SCAN+rVV10", "starting_structure": "a calculated one from the Open Quantum Materials Database"}, "ground_state": {"method": "r²SCAN+rVV10", "program": "dft", "energy_above_hull_meV_per_atom": 95, "magnetic_order": "antiferromagnetic"}, "notes_on_the_results": {"notes": ["In the calculated order, spins are opposed in 2/3 of the Cr–Cr pairs at 3.15 Å. The real crystal's pattern can be another.", "It isn't an altermagnet, since a translation takes one spin's atoms to the other's, which makes the two spins' bands the same at every k-point. None of the orders that were searched is one.", "The remaining notes are on the crystal's structure and ground state.", "A non-collinear magnetic order, of which none was calculated, is likely to be lower.", "The ground state's bands, in r²SCAN+rVV10, touch or overlap only slightly, and that functional can close a real gap."]}}